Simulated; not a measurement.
{"formula": "SrCa2SbN", "space_group": "P4/mmm", "property": "effective masses", "method": {"name": "r²SCAN without spin–orbit coupling or phonons, as the bare bands' conductivity masses, averaged over each edge's carriers at 300 K", "program": "The DFT code and BoltzTraP2 26.3.1", "known_error": "In our tests against HSE06 with spin–orbit coupling, r²SCAN's mean masses were 8% off for the electrons of 12 semiconductors and 13% off for the holes of nine, which were mostly too light."}, "notes": ["A carrier's mass is the harmonic mean over directions.", "The distance to the next band is the least at one k-point, among the states within 0.1 eV of the edge.", "Spin–orbit coupling on its heavy atoms can change the masses markedly."], "caution": "The crystal's structure or ground state is in some doubt; see the notes after the results.", "values": {"electron_mass_mₑ": 0.26, "electron_masses_by_direction_mₑ": {"in the ab plane": 0.36, "along c": 0.17}, "electron_density_of_states_mass_mₑ": 0.47, "effective_density_of_conduction_states_at_300_K_per_cm3": 8e+18, "conduction_bottom_at": "Γ", "distance_to_the_next_conduction_band_eV": 0.0, "hole_mass_mₑ": 0.29, "hole_masses_by_direction_mₑ": {"in the ab plane": 0.55, "along c": 0.15}, "hole_density_of_states_mass_mₑ": 0.32, "effective_density_of_valence_states_at_300_K_per_cm3": 4.6e+18, "valence_top_at": "Γ", "distance_to_the_next_valence_band_eV": 0.08}, "structure": {"cell": {"a": 4.885, "c": 5.142}, "sites": [["Sr", "1a", 0, 0, 0], ["Ca", "2e", 0, 0.5, 0.5], ["Sb", "1c", 0.5, 0.5, 0], ["N", "1b", 0, 0, 0.5]], "relaxed_in": "r²SCAN", "starting_structure": "a calculated one from the Alexandria database"}, "ground_state": {"method": "r²SCAN", "program": "dft", "energy_above_hull_meV_per_atom": 21, "magnetic_order": "none"}, "notes_on_the_results": {"notes": ["The remaining notes are on the crystal's structure and ground state.", "Without spin–orbit coupling, a narrow gap in r²SCAN of a compound of Sb, Te, Hg or Tl can be too wide as well as too narrow."]}, "run_times": {"this_property": ["r²SCAN single point with band energies, 6 runs (5 atoms, 192 k-points): from 10 s (bands at 54 k-points) to 17 s (bands at 320 k-points) on 4 vCPUs (AMD EPYC), summing to 80 s.", "BoltzTraP2, band interpolation and Boltzmann transport (5 atoms, 5 bands, 313 irreducible k-points): 14 s on 4 vCPUs (AMD EPYC).", "Together these used 6.3 vCPU-minutes."]}}